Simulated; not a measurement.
{"formula": "LaAtCl2", "space_group": "P2_1/m", "property": "refractive index and optical absorption", "method": {"name": "r²SCAN with spin–orbit coupling, by independent particles, with the shift that would give HSE06's gap without the coupling, and without excitons, local fields or phonons", "program": "dft", "known_error": "In our tests it missed 15 measured gaps of compounds of Tl, Pb or Bi by 0.4 eV on average, mostly too low, and eight refractive indices were 4% too high."}, "notes": ["Each transition is smeared by 0.1 eV, which limits how well an onset is placed.", "r²SCAN misplaces the f levels of La, so the transitions from or to them are unreliable.", "The onsets rest on HSE06's gap, which is too narrow in such halides, and leave out excitons, which lower a real edge and so take back part of that error. In our tests on five, that gap lay from 1.5 eV under the measured edge of absorption to 0.3 above it.", "The remaining notes are on the crystal's structure and ground state.", "Nearly all the compounds of At from which the hull is built are copies of like elements' compounds, so a missing competing phase is likelier than usual.", "Spin–orbit coupling, left out unless a result names it, is strong in At. In our r²SCAN tests it raised four astatides' formation energies by 0.2 eV per At atom, lowered KAtF₄'s by as much, and narrowed the astatides' gaps by up to 0.9 eV.", "The gap of a halide in r²SCAN+rVV10 is typically 25 to 35% too narrow, by our tests.", "With spin–orbit coupling a gap in r²SCAN+rVV10 is usually too narrow, so it needn't be nearer the real one than the gap without."], "structure": {"cell": {"a": 7.256, "b": 4.503, "c": 8.035, "beta": 112.88}, "sites": [["La", "2e", 0.1772, 0.25, 0.3427], ["At", "2e", 0.74, 0.25, 0.9385], ["Cl", "2e", 0.0908, 0.25, 0.6724], ["Cl", "2e", 0.6094, 0.25, 0.4209]], "relaxed_in": "r²SCAN+rVV10", "starting_structure": "a guess, made by putting other elements into another crystal's structure, with its cell estimated from like compounds, by learned potentials and a fit to DFT's volumes"}, "values": {"refractive_index_at_long_wavelengths": 2.17, "electronic_permittivity": 4.69, "refractive_index_at_589_nm": 2.27, "refractive_index_at_589_nm_by_polarisation": {"along a": 2.18, "along b": 2.3, "perpendicular to the ab plane": 2.33}, "birefringence_at_long_wavelengths": 0.113, "birefringence_at_589_nm": 0.148, "abbe_number": 14, "onset_of_direct_absorption_at_1_per_μm_eV": 2.97, "onset_above_band_gap_eV": 0.09, "onset_of_direct_absorption_at_10_per_μm_eV": 3.68, "direct_absorption_at_589_nm_per_μm": 0, "efficiency_of_an_ideal_solar_cell_0.5_μm_thick_by_direct_absorption_percent": 5.0}, "ground_state": {"method": "r²SCAN+rVV10", "program": "dft", "energy_above_hull_meV_per_atom": 0, "magnetic_order": "none"}, "notes_on_the_results": {"notes": ["Every transition is moved up by 0.86 eV, which without the coupling would make the least direct gap 3.56 eV, as in HSE06. The coupling narrows r²SCAN's least direct gap by 0.67 eV, to 2.03 eV, which the shift makes 2.89 eV. It narrows r²SCAN's band gap by 0.67 eV, and the same change turns the 3.55 eV in HSE06 into 2.88 eV.", "Some polarisation reaches 1 per μm at 2.94 eV, and at 3.03 eV all of them do, a spread of 0.09 eV. The first polarisation lies along b and the last at 9° from a, 90° apart.", "Up to 10 eV, the mean ε₂, smoothed by 0.1 eV, has peaks of 5.7 at 5.4 eV and 6.0 at 8.9 eV.", "Sunlight (AM1.5G) offers 2.6 mA/cm² above the band gap of 2.88 eV, of which a film 500 nm thick on a mirror, with no reflection at its front, absorbs 2.1. With only the radiative loss of a perfect absorber with that gap, a film's efficiency would be 5.0%.", "Without the coupling, by the same functional and shift, absorption would reach 1 per μm at 3.66 eV, which is 0.11 eV above its band gap of 3.55 eV; the index at 589 nm would be 2.22; the Abbe number would be 19.3; a film's efficiency would be 0.7%."]}, "run_times": {"this_property": ["r²SCAN single point, 2 runs (8 atoms): 13 s (40 k-points) and 45 s (160 k-points) on 4 vCPUs (Intel Xeon).", "r²SCAN single point with band energies, 2 runs (8 atoms, 40 k-points): 24 s (bands at 25 k-points) and 35 s (bands at 100 k-points) on 4 vCPUs (Intel Xeon).", "HSE06 single point with band energies (8 atoms, 50 k-points, bands at 7 k-points): 42 s on 16 vCPUs (Intel Xeon).", "r²SCAN+SOC single point with band energies (8 atoms, 40 k-points, with a search for the band edges over many further k-points): 3.1 min on 16 vCPUs (Intel Xeon).", "r²SCAN+SOC single point with independent-particle optics (8 atoms, 54 k-points, 1,458-point k-mesh for the optics, 134 empty bands): 61 min on 16 vCPUs (Intel Xeon).", "r²SCAN single point with independent-particle optics (8 atoms, 54 k-points, 1,458-point k-mesh for the optics, 67 empty bands): 2.5 min on 16 vCPUs (Intel Xeon).", "r²SCAN single point with independent-particle optics (8 atoms, 72 k-points, 67 empty bands, k·p interpolation between the k-points): 17 min on 4 vCPUs (Intel Xeon).", "Together these used 19 vCPU-hours."]}}